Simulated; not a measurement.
{"formula": "NiIr3O6", "space_group": "P2/m", "property": "surface energy and work function", "of": {"face": "(0 0 1)", "terminations": ["2 O, with NiIr at 0.92 Å beneath it as cut", "Ir2O2, with 2 O at 2.00 Å beneath it as cut"]}, "method": {"name": "r²SCAN on a slab", "program": "dft", "known_error": "In our r²SCAN tests on four faces of Fe and Ni, work functions were 0.25 to 1.0 eV too low, and Fe's mean surface energy matched measurement; other magnets' are untested."}, "notes": ["The slab was started in the crystal's magnetic order, and no other was tried at the face.", "The surface stress is rough: in our test on one face of a metal, it went from 0.8 to 1.9 N/m with the mesh and the thickness.", "The moments are sizes, for each element's outermost atoms, however deep those lie. Each is within a sphere whose radius is about 0.4 of its atom's shortest bond, so a change in that bond at the face changes the value by that alone.", "The cut breaks 10.6 Ir–O (1.98 to 2.03 Å) bonds per nm², for the two new faces together.", "The slab's two sides differ, so its energy and stress are their means, and any pair of numbers is in the order of the terminations.", "The slab's atoms weren't shaken in DFT, so any distortion that orders the orbitals at the face may have been missed. In our tests with a U on six faces whose ions have a choice of orbitals, shaking lowered two surface energies, by 12 and 23%.", "The slab is bare and stoichiometric. A learned potential (PET-OMat) chose its cut and starting positions, from which r²SCAN relaxed it, with its middle held. A reconstruction may have been missed, and no other thickness was tried.", "The values leave out spin–orbit coupling.", "The remaining notes are on the crystal's structure and ground state.", "Without a U, r²SCAN can turn an insulating oxide or halide with moments into a metal.", "r²SCAN can give a metal moments that are too large, or that the real one lacks, and can choose the wrong order."], "caution": "Some of these results are doubtful; see the notes after them.", "values": {"mean_surface_energy_J_per_m2": 1.72, "work_function_eV": [6.59, 3.63], "mean_tensile_surface_stress_averaged_over_directions_N_per_m": 0.0, "outer_atoms_move_out_from_slab_middle_A": [{"O": {"least": -0.17, "greatest": 0.01}}, {"O": 0.12, "Ir": {"least": -0.1, "greatest": 0.0}}], "moment_within_spheres_of_topmost_atoms_μB": [{"Ni": 1.49}, {"Ni": 1.6}], "their_moment_within_spheres_in_the_crystal_μB": [{"Ni": 1.57}, {"Ni": 1.57}]}, "structure": {"cell": {"a": 6.053, "b": 3.105, "c": 6.185, "beta": 109.32}, "sites": [["Ni", "1a", 0, 0, 0], ["Ir", "1e", 0.5, 0.5, 0], ["Ir", "1f", 0, 0.5, 0.5], ["Ir", "1g", 0.5, 0, 0.5], ["O", "2m", 0.1894, 0, 0.4903], ["O", "2m", 0.3987, 0, 0.1612], ["O", "2n", 0.1315, 0.5, 0.8477]], "relaxed_in": "r²SCAN", "starting_structure": "a calculated one from the Alexandria database", "slab": {"atoms": 20, "thickness_A": 11.7, "surface_cell": {"a": 3.11, "b": 6.05, "gamma": 90.0}}}, "ground_state": {"method": "r²SCAN", "program": "dft", "energy_above_hull_meV_per_atom": 147, "magnetic_order": "ferromagnetic"}, "notes_on_the_results": {"notes": ["In r²SCAN+U (U = 2.4 eV on Ni) the crystal is a metal. Here it's relaxed and cut without the U, which our slabs keep only for closed shells, or for magnets with a clear gap. The slab's d or f electrons may still have settled in other orbitals than the crystal's, which isn't checked directly.", "The remaining notes are on the crystal's structure and ground state.", "The crystal's relaxation began in space group Cmmm with 10 atoms in the primitive cell, and didn't keep that symmetry."]}, "run_times": {"this_property": ["The learned potential PET-OMat, first guess at the structure, which DFT may not use (20 atoms): 11 s on 4 vCPUs (AMD EPYC).", "The learned potential PET-OMat, screening and relaxations of candidate slabs, 4 runs: from 2.1 min (at most 96 atoms, 1 face) to 5.6 min (at most 96 atoms, 10 faces) on 16 vCPUs, summing to 14 min.", "r²SCAN relaxation in a fixed cell, 2 runs (spin-polarised, cell with vacuum): 1.9 min (40 atoms, 36 k-points, 5 steps) and 6.4 min (80 atoms, 18 k-points, 6 steps) on 16 vCPUs.", "r²SCAN relaxation in a fixed cell (20 atoms, 72 k-points, spin-polarised, cell with vacuum, 8 steps): 2.4 min on 4 vCPUs (AMD EPYC 9R45).", "r²SCAN single point, 4 runs (spin-polarised): from 55 s (20 atoms, 972 k-points) to 8.1 min (80 atoms, 40 k-points, cell with vacuum) on 16 vCPUs, summing to 13 min.", "r²SCAN single point (20 atoms, 162 k-points, spin-polarised, cell with vacuum): 1.9 min on 4 vCPUs (AMD EPYC 9R45).", "r²SCAN single point (20 atoms, 1,080 k-points, spin-polarised): 6 s on one H100 GPU.", "Together these used 9.6 vCPU-hours and 6 s of an H100.", "These runs were for 3 cuts of its faces together."]}}